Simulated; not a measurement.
{"material": "amorphous SiO₂/largely crystalline HfO₂ with an oxide layer of Ce", "family": "dipole layers between amorphous silica and largely crystalline hafnia", "design": {"dopant": "Ce", "codopant": null, "share": 50}, "added_cations_1e14_per_cm2": {"Ce": 7.26}, "method": "Learned potentials made this structure. NEP89 quenched the two films, and PET-MAD relaxed them, and then, with every mass set to 25 u, melted the middle of the stack at 5000 K, held it at 3200 K for 4.5 ps, cooled it to 1400 K in 9 ps and then to 100 K, and relaxed it. r²SCAN at 500 eV (PAW, Γ point, dipole correction) then relaxed it for up to 12 steps, towards 0.12 eV/Å. Atoms tagged 0 stayed where the potentials put them, and those tagged 2 moved as one body. The undoped stacks' and crystalline oxides' values were calculated beforehand in the DFT code, with the same PAW files. A threshold shift is the vacuum step of a blank, which is the same stack with a layer of HfO₂, less this stack's.", "check_against_measurements": "This method missed its check: for six elements, differences between mean shifts were 0.32 V off, where 0.25 was allowed and predicting no change gives 0.44. That supports a large change's direction, and not its size. The other quantities are unchecked. No measured shift was compared for Ce.", "limits": "There is no silicon channel, gate metal or fixed charge, and the layer was put at the interface by hand. The potentials have no explicit long-range electrostatics. PET-MAD's energies favour large dipoles more than r²SCAN's do, so it probably exaggerates differences between layers. The slab's free faces can set its gap. The melt's height is fixed by an assumed volume for each oxide, which the added thickness mostly repeats.", "note": "This is one small glass. Its step scatters from glass to glass by 0.6 to 1.2 V, depending on the layer, so only the mean of many is a prediction. A state's shares are as the DFT code divides it among the atoms, and another division would give other shares.", "zero_of_the_shifts": "The blank only adds HfO₂ to HfO₂, which should shift nothing, yet its vacuum step lies 0.26 ± 0.05 V from that of the stack with no layer, for an unknown cause. So the zero of these shifts is unsure by about that much, and those from the blank were mostly more negative than the measured ones.", "threshold_shift_of_all_cells_V": {"mean": -0.481, "standard_error": 0.057, "cells": 124, "mean_from_the_stack_with_no_layer": -0.22}, "r2SCAN": {"vacuum_step_hafnia_less_silica_eV": -0.502, "slab_gap_eV": 1.076, "highest_filled_state_shares": {"Si": 0.0, "O": 0.96, "Hf": 0.04, "Ce": 0.0}, "lowest_empty_state_shares": {"Si": 0.0, "O": 0.03, "Hf": 0.0, "Ce": 0.97}, "threshold_shift_V": -0.46, "largest_force_left_eV_per_angstrom": 0.081, "dopants": {"Ce": {"effective_coordination_number": 5.13, "oxygen_bond_angstrom": 2.257, "share_of_its_oxygens_on_Si": 0.39, "share_of_its_oxygens_on_Hf": 0.64}}, "Si_O_Si_bridges": 40, "oxygens_on_one_Si": 16, "O_O_bonds": 0}, "structure_from_the_learned_potentials": {"cell_angstrom": [10.5, 10.5, 29.0], "elements": "Si O Si O O Si Si O Si O O O O Si O Si O O O O Si O Si O O Si Si Si O O O O Si O O Si O O O Si O O O Si O Si O O O O O O O Si Si O O O O O O O Si Si Si O Si O O Si O O Hf Hf Hf Hf Hf O O O Hf Hf O Hf Hf O O O O O O Hf O O O O O O Hf Hf O Hf O O O O O O Hf O O O Hf O Hf O Hf Hf O O O O O Hf O Hf O O O O O Hf Hf O Hf Hf O O O O O O O O O O Ce O O O Ce O O O O O Ce O O Ce O O O Ce Ce O Ce Ce", "tags": "111100101001000000000101111000010101001010100010101100110001111111110011222122222111221121121212111112121112121222121121221212121221122121112122111111111111111111111111", "positions_angstrom": [[7.036, 4.775, 8.872], [1.897, 10.317, 12.455], [2.056, 10.111, 14.084], [0.525, 9.971, 14.701], [0.617, 8.298, 5.56], [5.634, 7.336, 8.241], [4.85, 3.308, 10.447], [6.863, 6.361, 8.69], [6.893, 9.749, 16.491], [8.092, 10.269, 7.636], [0.619, 5.64, 5.696], [4.962, 7.918, 9.572], [3.835, 1.949, 5.07], [0.667, 4.243, 6.526], [4.625, 6.351, 7.415], [8.202, 0.136, 6.042], [4.425, 3.103, 7.311], [7.179, 9.641, 5.23], [0.771, 4.534, 8.124], [8.822, 2.155, 8.271], [4.677, 1.736, 8.15], [5.613, 4.267, 9.403], [8.435, 2.931, 6.904], [2.401, 8.837, 9.662], [1.118, 6.535, 17.93], [2.807, 5.567, 11.382], [1.335, 1.065, 11.575], [1.352, 7.004, 6.156], [7.817, 1.752, 5.919], [5.42, 7.312, 5.068], [9.778, 3.491, 6.204], [10.269, 9.406, 10.076], [3.579, 0.453, 5.713], [8.042, 0.383, 10.163], [2.006, 3.444, 6.093], [3.7, 8.393, 10.553], [9.753, 10.49, 5.562], [1.272, 7.04, 7.789], [3.45, 7.067, 11.482], [5.799, 8.831, 5.635], [4.535, 9.456, 11.42], [2.869, 7.014, 5.607], [3.062, 8.871, 14.289], [7.788, 0.97, 8.685], [6.238, 1.427, 8.474], [0.658, 9.84, 6.058], [6.012, 2.529, 11.249], [2.009, 0.063, 5.503], [10.09, 6.372, 9.781], [0.725, 9.852, 7.667], [8.575, 9.554, 12.274], [7.387, 1.565, 13.381], [3.978, 0.544, 7.291], [3.627, 3.347, 5.916], [8.908, 5.855, 10.81], [1.531, 0.754, 9.966], [5.976, 8.555, 7.228], [4.214, 4.76, 5.317], [7.401, 4.099, 7.427], [9.508, 5.351, 12.214], [8.043, 9.54, 15.34], [4.044, 2.16, 9.598], [6.161, 2.483, 12.874], [0.895, 5.93, 8.939], [9.296, 10.291, 11.038], [3.895, 4.298, 11.368], [1.141, 9.82, 9.268], [6.282, 4.064, 13.267], [4.566, 9.791, 5.152], [4.319, 6.324, 5.812], [10.166, 0.981, 11.765], [2.102, 5.616, 9.939], [6.89, 4.395, 22.4], [9.477, 2.642, 23.498], [4.227, 9.644, 23.491], [4.482, 7.677, 15.043], [9.479, 9.642, 23.496], [8.33, 0.895, 23.924], [5.481, 6.143, 21.915], [2.759, 6.144, 22.111], [1.643, 4.395, 22.402], [4.98, 6.124, 19.913], [9.284, 4.274, 14.769], [2.892, 3.252, 19.073], [9.476, 6.141, 23.498], [5.521, 4.398, 23.875], [5.845, 7.586, 13.389], [1.391, 4.365, 20.173], [0.271, 7.897, 23.864], [3.814, 5.585, 15.056], [6.77, 4.52, 20.372], [1.644, 7.895, 22.395], [7.92, 3.053, 18.536], [8.329, 4.395, 23.926], [4.684, 2.21, 18.628], [0.27, 4.39, 23.872], [9.298, 7.389, 19.301], [3.212, 7.462, 16.687], [5.219, 4.776, 16.497], [8.811, 3.537, 16.674], [3.356, 4.696, 17.657], [6.892, 7.89, 22.396], [4.405, 3.008, 15.735], [2.756, 2.647, 22.114], [2.438, 2.206, 17.263], [0.823, 6.788, 15.274], [9.479, 1.666, 15.994], [0.232, 2.637, 21.916], [6.312, 2.634, 19.67], [8.011, 6.141, 22.104], [6.095, 6.431, 15.676], [5.478, 2.653, 21.915], [6.894, 0.895, 22.396], [2.756, 9.646, 22.103], [2.36, 8.301, 18.359], [5.52, 0.896, 23.863], [10.138, 2.868, 19.769], [2.191, 5.679, 16.336], [8.33, 7.888, 23.924], [5.979, 5.562, 18.229], [8.006, 2.646, 22.11], [3.08, 7.898, 23.921], [2.809, 10.163, 17.723], [4.227, 2.646, 23.501], [1.443, 7.852, 20.246], [1.641, 0.894, 22.397], [7.013, 0.871, 20.28], [3.08, 0.893, 23.922], [8.798, 5.676, 17.274], [0.229, 9.646, 21.911], [5.521, 7.895, 23.867], [7.868, 5.865, 19.141], [0.169, 5.444, 13.902], [3.08, 4.398, 23.932], [4.228, 6.145, 23.5], [0.397, 6.196, 19.804], [5.479, 9.64, 21.908], [0.039, 3.24, 17.876], [9.375, 4.786, 19.989], [9.611, 0.868, 19.256], [0.236, 6.14, 21.918], [0.283, 9.173, 17.703], [0.27, 0.89, 23.87], [8.003, 9.642, 22.114], [5.44, 9.164, 16.019], [6.467, 0.767, 16.853], [8.543, 9.622, 19.625], [1.88, 5.296, 12.661], [6.954, 3.94, 15.997], [8.198, 4.62, 9.984], [3.077, 3.181, 13.891], [4.714, 1.936, 13.339], [7.781, 6.973, 11.205], [1.488, 1.787, 19.67], [1.833, 2.43, 12.206], [6.811, 7.388, 20.158], [7.423, 5.585, 14.148], [9.015, 6.893, 14.497], [4.13, 4.341, 20.184], [9.106, 0.562, 14.208], [3.883, 7.605, 19.365], [2.638, 0.965, 14.828], [1.445, 4.222, 15.059], [6.522, 8.614, 11.8], [9.667, 7.668, 16.537], [7.656, 8.988, 17.733], [4.277, 1.031, 16.604], [0.846, 0.916, 17.478]]}, "structure_after_r2SCAN": {"cell_angstrom": [10.5, 10.5, 29.0], "elements": "Si O Si O O Si Si O Si O O O O Si O Si O O O O Si O Si O O Si Si Si O O O O Si O O Si O O O Si O O O Si O Si O O O O O O O Si Si O O O O O O O Si Si Si O Si O O Si O O Hf Hf Hf Hf Hf O O O Hf Hf O Hf Hf O O O O O O Hf O O O O O O Hf Hf O Hf O O O O O O Hf O O O Hf O Hf O Hf Hf O O O O O Hf O Hf O O O O O Hf Hf O Hf Hf O O O O O O O O O O Ce O O O Ce O O O O O Ce O O Ce O O O Ce Ce O Ce Ce", "tags": "111100101001000000000101111000010101001010100010101100110001111111110011222122222111221121121212111112121112121222121121221212121221122121112122111111111111111111111111", "positions_angstrom": [[7.043, 4.777, 8.864], [1.924, 10.306, 12.423], [2.115, 10.088, 14.05], [0.588, 9.92, 14.672], [0.617, 8.298, 5.56], [5.634, 7.336, 8.241], [4.879, 3.301, 10.442], [6.863, 6.361, 8.69], [7.002, 9.666, 16.38], [8.092, 10.269, 7.636], [0.619, 5.64, 5.696], [4.983, 7.939, 9.566], [3.835, 1.949, 5.07], [0.667, 4.243, 6.526], [4.625, 6.351, 7.415], [8.202, 0.136, 6.042], [4.425, 3.103, 7.311], [7.179, 9.641, 5.23], [0.771, 4.534, 8.124], [8.822, 2.155, 8.271], [4.677, 1.736, 8.15], [5.624, 4.268, 9.396], [8.435, 2.931, 6.904], [2.423, 8.832, 9.664], [1.218, 6.484, 17.839], [2.846, 5.557, 11.348], [1.379, 1.066, 11.55], [1.352, 7.004, 6.156], [7.817, 1.752, 5.919], [5.42, 7.312, 5.068], [9.778, 3.491, 6.204], [10.292, 9.403, 10.063], [3.579, 0.453, 5.713], [8.059, 0.378, 10.159], [2.006, 3.444, 6.093], [3.722, 8.393, 10.556], [9.753, 10.49, 5.562], [1.272, 7.04, 7.789], [3.494, 7.053, 11.464], [5.799, 8.831, 5.635], [4.575, 9.441, 11.429], [2.869, 7.014, 5.607], [3.142, 8.862, 14.243], [7.788, 0.97, 8.685], [6.238, 1.427, 8.474], [0.658, 9.84, 6.058], [6.062, 2.544, 11.237], [2.009, 0.063, 5.503], [10.155, 6.345, 9.821], [0.725, 9.852, 7.667], [8.618, 9.543, 12.248], [7.458, 1.585, 13.339], [3.978, 0.544, 7.291], [3.627, 3.347, 5.916], [8.951, 5.806, 10.8], [1.561, 0.754, 9.939], [5.976, 8.555, 7.228], [4.214, 4.76, 5.317], [7.401, 4.099, 7.427], [9.496, 5.231, 12.197], [8.127, 9.485, 15.201], [4.06, 2.152, 9.607], [6.163, 2.422, 12.867], [0.938, 5.919, 8.937], [9.326, 10.294, 11.017], [3.928, 4.287, 11.368], [1.164, 9.818, 9.258], [6.126, 3.991, 13.34], [4.566, 9.791, 5.152], [4.319, 6.324, 5.812], [10.202, 0.983, 11.734], [2.188, 5.604, 9.883], [7.016, 4.343, 22.297], [9.603, 2.59, 23.396], [4.353, 9.592, 23.389], [4.541, 7.612, 14.97], [9.605, 9.59, 23.393], [8.456, 0.843, 23.821], [5.607, 6.091, 21.813], [2.885, 6.092, 22.008], [1.769, 4.343, 22.3], [5.086, 6.045, 19.837], [9.352, 4.164, 14.703], [2.996, 3.181, 18.994], [9.602, 6.089, 23.395], [5.647, 4.346, 23.772], [5.876, 7.491, 13.303], [1.514, 4.319, 20.067], [0.396, 7.845, 23.762], [3.882, 5.518, 14.973], [6.881, 4.488, 20.265], [1.769, 7.843, 22.292], [8.069, 2.954, 18.501], [8.455, 4.343, 23.824], [4.809, 2.141, 18.541], [0.396, 4.338, 23.77], [9.419, 7.361, 19.211], [3.315, 7.389, 16.607], [5.316, 4.72, 16.438], [8.917, 3.48, 16.638], [3.456, 4.637, 17.584], [7.018, 7.838, 22.294], [4.524, 2.943, 15.666], [2.882, 2.595, 22.012], [2.561, 2.148, 17.201], [0.918, 6.722, 15.2], [9.575, 1.599, 15.962], [0.358, 2.585, 21.814], [6.409, 2.588, 19.609], [8.137, 6.089, 22.002], [6.17, 6.36, 15.582], [5.604, 2.601, 21.813], [7.02, 0.843, 22.294], [2.882, 9.593, 22.001], [2.492, 8.234, 18.291], [5.645, 0.844, 23.761], [10.221, 2.809, 19.688], [2.276, 5.606, 16.267], [8.456, 7.836, 23.821], [6.1, 5.523, 18.144], [8.132, 2.594, 22.007], [3.206, 7.846, 23.819], [2.921, 10.1, 17.66], [4.353, 2.594, 23.398], [1.562, 7.801, 20.142], [1.767, 0.842, 22.294], [7.139, 0.81, 20.173], [3.206, 0.841, 23.82], [8.914, 5.62, 17.198], [0.355, 9.594, 21.808], [5.647, 7.843, 23.765], [7.984, 5.84, 19.07], [0.222, 5.373, 13.854], [3.205, 4.346, 23.829], [4.354, 6.093, 23.398], [0.515, 6.141, 19.72], [5.605, 9.588, 21.806], [0.153, 3.202, 17.804], [9.486, 4.744, 19.888], [9.722, 0.779, 19.155], [0.362, 6.088, 21.815], [0.385, 9.118, 17.584], [0.396, 0.838, 23.768], [8.129, 9.59, 22.012], [5.548, 9.087, 15.917], [6.611, 0.683, 16.764], [8.618, 9.558, 19.54], [1.885, 5.305, 12.595], [7.059, 3.887, 15.972], [8.222, 4.604, 9.951], [3.195, 3.148, 13.854], [4.751, 1.753, 13.283], [7.844, 6.94, 11.193], [1.576, 1.725, 19.58], [1.878, 2.426, 12.184], [6.936, 7.371, 20.069], [7.49, 5.467, 14.081], [9.103, 6.793, 14.428], [4.265, 4.255, 20.088], [9.194, 0.558, 14.154], [4.02, 7.542, 19.266], [2.663, 0.941, 14.807], [1.527, 4.148, 14.991], [6.568, 8.582, 11.782], [9.77, 7.627, 16.45], [7.792, 8.884, 17.593], [4.392, 0.964, 16.548], [0.95, 0.839, 17.37]]}, "run_times": ["melt and quench of 2 cells with the learned potential PET-MAD, 64 runs (168 atoms): 2,114 to 5,692 s each on 4 vCPUs (AMD EPYC, Intel Xeon).", "r²SCAN relaxation, 128 runs (168 atoms): 595 to 18,327 s each on 16 vCPUs (AMD EPYC, Intel Xeon).", "HSE06 single point, 4 runs (168 atoms): 548 to 1,435 s each on 16 vCPUs (AMD EPYC, Intel Xeon)."]}